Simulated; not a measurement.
{"formula": "CdSiAs2", "space_group": "I-42d", "property": "the electronic and static permittivities, Born charges and optical vibrations at Γ", "method": {"name": "the dielectric response, starting from the crystal as relaxed in PBE", "program": "our DFT code", "run_in": "PBE", "as_run": ["Our DFT code calculated the response to a field and the vibrations at Γ by perturbation theory in PBE, for the relaxed crystal. The k-mesh may be coarse for the vibrations. It wasn't refined further, since a small error in their forces would change the static permittivity by under 4%."], "by_quantity": ["birefringence: PBE, of the electrons alone, at long wavelengths; in size", "refractive index: PBE, of the electrons alone, at long wavelengths"], "in_general": "Perturbation theory gives the electronic permittivity and, except in most magnets, the Born charges. Where it can't take the ground state's functional, another stands in. Harmonic vibrations give the ions' part. Against measurements, r²SCAN's electronic permittivity was typically 5% off (HSE06's 2%), at worst 31% high or 66% low, and the top frequency 3%. Across 120 crystals, r²SCAN's static permittivity was typically 4% off below 20, and 21% above. Our DFT code gives the electrons' response and force constants. A repeat uses VASP. Our own scripts take slopes where runs give only forces or Berry phases, impose symmetry and sum rules, find the modes, and apply Gonze and Lee's formulas.", "caveats": ["In our tests r²SCAN's ε∞ was 7% above measurement in GaAs, but 29% in Cu₂O, whose band edge has d states."]}, "notes": ["Our DFT code calculated the response to a field and the vibrations at Γ by perturbation theory in PBE, for the relaxed crystal. The k-mesh may be coarse for the vibrations. It wasn't refined further, since a small error in their forces would change the static permittivity by under 4%."], "caution": "Some of these results are doubtful; see the notes after them.", "values": {"electronic_permittivity": 14.28, "static_permittivity": 17.0, "refractive_index": 3.779, "birefringence": 0.059, "lowest_optical_vibration_at_Γ_in_cm⁻¹": 46, "highest_vibration_at_Γ_without_the_longitudinal_shift_in_cm⁻¹": 367, "highest_vibration_at_Γ_with_the_longitudinal_shift_in_cm⁻¹": 378}, "structure": {"cell": {"a": 5.972, "c": 11.084}, "sites": [["Cd", "4a", 0, 0, 0], ["Si", "4b", 0, 0, 0.5], ["As", "8d", 0.2896, 0.25, 0.125]], "relaxed_in": "PBE", "starting_structure": "a calculated one from the Materials Project"}, "notes_on_the_results": {"notes": ["Electronic permittivity ε∞, with the ions held: 14.13 in the plane of a and b and 14.58 along c, with a mean of 14.28. Well below the gap and above the vibrations, the mean gives a refractive index of 3.779, and the birefringence is 0.059, with the higher index for a field along c. In PBE, whose gaps are usually too narrow, the least direct gap is only 0.40 eV, so the index and the figures that follow from it may be too large. In our tests r²SCAN's ε∞ was 7% above measurement in GaAs, but 29% in Cu₂O, whose band edge has d states.", "Born charges in e, as means over directions: Cd +2.26 (principal values +1.88, +2.45 and +2.45), Si +1.93, As −2.09 (principal values −2.27, −2.17 and −1.84).", "Static permittivity, with the ions free and the cell held: 17.1 in the plane of a and b and 16.9 along c, with a mean of 17.0. Of the 2.75 that the ions add to the mean, 0.55 comes from the vibration at 107 cm⁻¹ (kinetic energy 52% As, 31% Cd and 17% Si), 0.54 from that at 367 cm⁻¹ (81% Si and 19% As) and 0.51 from that at 168 cm⁻¹ (57% As and 34% Cd). The lowest vibration that adds 0.1 or more is at 46 cm⁻¹ (64% Cd and 34% As), and adds 0.14. The polar vibrations' mean frequency, weighted by what each adds and taken over inverse squares, is 121 cm⁻¹.", "Optical vibrations at Γ, without the longitudinal shift, in cm⁻¹: 46* (×2), 72, 76*, 107* (×2), 168* (×2), 174, 184, 184* (×2), 192*, 202, 207, 347* (×2), 348*, 361, 367* (×2). Those marked * are infrared-active. The lowest one's kinetic energy is 64% Cd and 34% As, and the highest one's 81% Si and 19% As. With the field that a long polar wave brings, the highest frequency in any direction is 378 cm⁻¹."], "on_the_method": {"caveats": ["In PBE, whose gaps are usually too narrow, the least direct gap is only 0.40 eV, so the index and the figures that follow from it may be too large."]}}, "run_times": {"this_calculation": ["Our DFT code, PBE DFPT Γ-point phonons, permittivity and Born charges with their ground state (8 atoms, 200 k-points, 6,240-point non-uniform k-mesh for the field's response in a reduced basis): 28 min on 32 vCPUs (Intel Xeon).", "Our DFT code, PBE DFPT permittivity and Born charges with their ground state (8 atoms, 800 k-points, 9,984-point non-uniform k-mesh for the field's response in a reduced basis): 31 min on 32 vCPUs (AMD EPYC).", "Together these used 32 vCPU-hours."]}}